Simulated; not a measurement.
{"material": "HfN on c-BN(001)", "family": "contacts to nitride semiconductors", "design": {"semiconductor": "c-BN", "face": "(001)", "contact": "HfN"}, "name": "HfN on c-BN(001)", "semiconductor": "c-BN", "semiconductor_face": "(001)", "contact": "HfN", "contact_structure": "rock salt", "contact_space_group": "Fm-3m", "spin": "none, so any magnetic order is left out", "terminating_element": null, "segregated_element": null, "method": "Periodic cells of alternating semiconductor and contact, each with two interfaces and its own orientation of the contact, which takes the strain. The learned potential PET-MAD chose each cell's endings and arrangement. Our DFT code then relaxed all but the semiconductor's middle in r²SCAN (PAW, 480 eV). A barrier joins r²SCAN's Fermi level to the bulk's HSE06 band edges through the electrostatic potential in that middle, with spin–orbit coupling in the valence edge. It and the interface energy are means of the cell's two interfaces. The interface energy is against the bulk semiconductor and the strained contact, whose strain energy is the learned potential's, at the chemical potentials given, which are in the middle of any range that is left free, and against the pure element for any added atoms. That with no reservoir has each cell at the potentials that favour it least, of those that the two crystals allow. A relaxation has settled once its forces are under 0.12 eV/Å and the next step promises under 0.03 eV, or once they are under 0.35 eV/Å and two steps have gained under 0.03 eV.", "check_against_measurements": {"summary": "This method failed its comparison with measurements on such contacts. Against published electron barriers of 13 contacts on GaN and AlN, it was 1.16 eV off (root mean square), though studies of n-type and p-type layers differ by more than that among themselves. Within one study, the difference between two contacts was 1.00 eV off, which is worse than the 0.42 eV of predicting none. AlGaN₂, BN, most compounds and interface energies are unchecked. That comparison came before the search was made to favour stoichiometric faces, and a rerun of most of its cases was still worse than predicting none. The calculated gaps of GaN and AlN are 3.15 and 5.61 eV, against a measured 3.43 (Liu et al., MRS Proceedings) and 6.02 (Physical Review B 82, 075208, 2010). So these values are this method's, and aren't known to be a real contact's.", "properties": {}}, "notes": ["with one cell, the barrier is that of the arrangement found, and another search could give a different one", "every interface is clean and at 0 K; the search lets the outer 3 to 4 Å of each crystal mix, which for a reactive metal can take up most or all of the contact, as that may be only 11 Å thick", "the search is short and can miss the lowest arrangement, and the barriers have no image lowering or band bending", "the k-mesh is shifted to leave out the zone's centre, so states at a band's very edge aren't sampled; a negative barrier means that the Fermi level lies in the band, and its size is rough", "VASP supplied the band edges' small steps from the k-mesh to the true extrema, and the spin–orbit shift"], "electron_barrier_eV": 3.67, "hole_barrier_eV": 2.11, "hse06_band_gap_eV": 5.78, "interface_energy_J_per_m2": 2.78, "interface_energy_with_no_reservoir_J_per_m2": 3.99, "values_are": "means over the cells", "cells_without_a_result": 0, "barrier_standard_error_eV": 0.27, "barrier_standard_error_is": "from the 0.27 eV by which such a contact's cells usually scatter", "chemical_potentials_against_the_elements_eV": {"B": -1.32, "N": -1.32, "Hf": -2.44}, "cells": [{"contact_face": "(100)", "contact_strains_percent": [1.0, 1.0], "area_angstrom2": 52.2, "formula": "B72Hf30N108", "electron_barrier_eV": 3.67, "hole_barrier_eV": 2.11, "interface_energy_J_per_m2": 2.78, "k_mesh": [4, 4, 1], "largest_force_eV_per_angstrom": 0.176, "relaxation_settled": true, "thickest_mixed_layer_angstrom": 0.0, "contact_atoms": 60, "contact_atoms_over_3.6_angstrom_from_the_semiconductors": 40, "structure_from_the_learned_potential": {"lattice_angstrom": [[5.11, 5.11, 0.0], [-5.11, 5.11, 0.0], [2.468, 0.796, 32.123]], "species": ["N", "N", "N", "N", "N", "Hf", "Hf", "Hf", "Hf", "Hf", "N", "N", "N", "N", "N", "Hf", "Hf", "Hf", "Hf", "Hf", "N", "N", "N", "N", "N", "N", "N", "B", "B", "B", "B", "B", "B", "B", "B", "N", "N", "N", "N", "N", "N", "N", "N", "B", "B", "B", "B", "B", "B", "B", "B", "N", "N", "N", "N", "N", "N", "N", "N", "B", "B", "B", "B", "B", "B", "B", "B", "N", "N", "N", "N", "N", "N", "N", "N", "B", "B", "B", "B", "B", "B", "B", "B", "N", "N", "N", "N", "N", "N", "N", "N", "B", "B", "B", "B", "B", "B", "B", "B", "N", "N", "N", "N", "N", "N", "N", "N", "B", "B", "B", "B", "B", "B", "B", "B", "N", "N", "N", "N", "N", "N", "N", "N", "B", "B", "B", "B", "B", "B", "B", "B", "N", "N", "N", "N", "N", "N", "N", "N", "B", "B", "B", "B", "B", "B", "B", "B", "N", "N", "N", "N", "N", "N", "N", "N", "B", "B", "B", "B", "B", "B", "B", "B", "N", "N", "N", "N", "N", "N", "N", "Hf", "Hf", "Hf", "Hf", "Hf", "N", "N", "N", "N", "N", "Hf", "Hf", "Hf", "Hf", "Hf", "N", "N", "N", "N", "N", "N", "N", "N", "N", "N", "Hf", "Hf", "Hf", "Hf", "Hf", "N", "N", "N", "N", "N", "Hf", "Hf", "Hf", "Hf", "Hf"], "cartesian_positions_angstrom": [[3.465, 5.94, -12.681], [2.446, 2.893, -12.66], [0.41, 6.949, -12.654], [-0.589, 3.917, -12.637], [-3.687, 4.917, -12.662], [0.4, 1.868, -12.578], [-2.658, 2.864, -12.58], [-0.624, 8.99, -12.553], [-1.63, 5.955, -12.55], [1.444, 4.932, -12.479], [-2.562, 2.974, -10.532], [0.289, 1.747, -10.525], [-1.842, 5.995, -10.507], [-0.522, 8.999, -10.503], [1.582, 4.964, -10.416], [-3.689, 4.857, -10.122], [3.484, 6.069, -9.84], [-0.574, 3.748, -9.82], [2.56, 2.916, -9.728], [0.237, 6.846, -9.646], [-0.275, 5.168, -8.432], [-1.253, 2.584, -8.206], [1.326, 2.712, -8.132], [-1.262, 7.594, -8.133], [-3.82, 5.099, -8.122], [1.268, 7.523, -8.092], [3.748, 5.102, -8.079], [-2.548, 2.557, -7.36], [0.03, 2.572, -7.335], [0.001, 10.2, -7.292], [-2.535, 7.664, -7.282], [-0.001, 7.64, -7.252], [-2.84, 5.11, -7.097], [-0.064, 5.126, -7.094], [2.821, 5.101, -7.024], [-2.544, 3.838, -6.35], [0.009, 1.29, -6.346], [-2.553, 6.374, -6.332], [0.004, 8.926, -6.321], [2.548, 6.376, -6.314], [0.004, 3.844, -6.313], [2.565, 3.83, -6.29], [-0.006, 6.379, -6.27], [1.255, 1.284, -5.416], [1.262, 8.935, -5.411], [-1.276, 3.834, -5.419], [-1.246, 1.292, -5.417], [1.282, 3.835, -5.398], [-1.248, 8.929, -5.39], [-1.282, 6.376, -5.394], [1.28, 6.388, -5.394], [-3.838, 5.111, -4.518], [-1.275, 2.558, -4.521], [3.845, 5.114, -4.508], [1.277, 2.552, -4.513], [-1.282, 7.656, -4.5], [1.279, 7.667, -4.51], [1.281, 5.11, -4.499], [-1.285, 5.102, -4.506], [5.114, 5.109, -3.61], [0.002, 2.56, -3.611], [-2.55, 2.555, -3.612], [-2.561, 5.109, -3.613], [2.55, 2.556, -3.603], [2.561, 5.111, -3.605], [-0.001, 5.11, -3.605], [0.003, 7.662, -3.603], [0.0, 1.278, -2.71], [0.0, 3.832, -2.71], [-2.555, 3.832, -2.71], [-2.555, 6.387, -2.71], [2.555, 3.832, -2.71], [2.555, 6.387, -2.71], [0.0, 6.387, -2.71], [0.0, 8.942, -2.71], [-3.832, 3.832, -1.807], [1.278, 1.278, -1.807], [3.832, 6.387, -1.807], [-1.278, 3.832, -1.807], [-1.278, 6.387, -1.807], [3.832, 3.832, -1.807], [1.278, 3.832, -1.807], [1.278, 6.387, -1.807], [-3.832, 5.11, -0.903], [1.278, 2.555, -0.903], [-1.278, 2.555, -0.903], [-1.278, 5.11, -0.903], [-1.278, 7.665, -0.903], [3.832, 5.11, -0.903], [1.278, 5.11, -0.903], [1.278, 7.665, -0.903], [-2.555, 2.555, 0.0], [-2.555, 5.11, 0.0], [5.11, 5.11, 0.0], [0.0, 2.555, 0.0], [0.0, 5.11, 0.0], [0.0, 7.665, 0.0], [2.555, 2.555, 0.0], [2.555, 5.11, 0.0], [-2.555, 3.832, 0.903], [-2.555, 6.387, 0.903], [0.0, 1.278, 0.903], [0.0, 3.832, 0.903], [0.0, 6.387, 0.903], [0.0, 8.942, 0.903], [2.555, 3.832, 0.903], [2.555, 6.387, 0.903], [3.832, 6.387, 1.807], [-1.278, 3.832, 1.807], [-3.832, 3.832, 1.807], [1.278, 1.278, 1.807], [1.278, 3.832, 1.807], [1.278, 6.387, 1.807], [-1.278, 6.387, 1.807], [3.832, 3.832, 1.807], [-1.278, 2.555, 2.71], [-1.278, 5.11, 2.71], [-3.832, 5.11, 2.71], [1.278, 2.555, 2.71], [1.278, 5.11, 2.71], [1.278, 7.665, 2.71], [-1.278, 7.665, 2.71], [3.832, 5.11, 2.71], [5.11, 5.104, 3.601], [-0.001, 2.563, 3.606], [2.555, 7.666, 3.605], [-2.557, 5.113, 3.603], [2.564, 2.566, 3.601], [2.555, 5.114, 3.608], [0.005, 5.114, 3.61], [-0.005, 7.658, 3.609], [-0.007, 8.938, 4.499], [-2.564, 6.399, 4.5], [-0.003, 1.284, 4.498], [2.549, 3.837, 4.512], [-2.556, 3.83, 4.505], [0.006, 6.376, 4.514], [-0.006, 3.838, 4.516], [2.56, 6.393, 4.519], [-1.288, 6.368, 5.394], [-3.837, 3.825, 5.392], [3.832, 3.83, 5.399], [1.27, 1.287, 5.397], [1.295, 6.36, 5.421], [1.283, 3.856, 5.418], [-1.273, 1.277, 5.418], [-1.294, 3.844, 5.418], [-3.841, 5.114, 6.267], [-1.279, 7.663, 6.283], [1.267, 7.672, 6.314], [3.841, 5.108, 6.31], [-1.295, 5.108, 6.318], [1.271, 2.554, 6.332], [1.285, 5.1, 6.345], [-1.272, 2.536, 6.356], [-0.012, 7.403, 7.023], [0.003, 2.836, 7.097], [0.014, 0.058, 7.092], [-2.578, 5.117, 7.257], [-2.547, 7.648, 7.282], [-0.021, 5.123, 7.294], [2.57, 5.068, 7.332], [-2.559, 2.547, 7.362], [-0.007, 6.476, 8.086], [-2.694, 3.844, 8.094], [-0.006, 3.826, 8.118], [-2.628, 6.381, 8.138], [2.719, 3.78, 8.138], [2.576, 6.353, 8.199], [0.056, 0.264, 8.432], [-3.379, 4.871, 9.65], [-2.201, 7.656, 9.737], [3.744, 5.677, 9.818], [0.959, 6.737, 9.846], [-0.263, 3.688, 10.118], [-0.148, 8.637, 10.416], [-1.227, 5.63, 10.501], [0.877, 1.834, 10.506], [1.739, 4.816, 10.524], [-2.142, 2.555, 10.532], [-0.181, 8.771, 12.48], [0.842, 1.626, 12.549], [-1.232, 5.727, 12.552], [1.864, 4.703, 12.576], [-2.248, 2.651, 12.582], [3.915, 5.693, 12.636], [-0.195, 3.682, 12.657], [-3.271, 4.695, 12.653], [-2.22, 7.768, 12.657], [0.826, 6.748, 12.679], [-1.21, 5.716, 14.882], [-2.228, 2.65, 14.883], [1.854, 4.698, 14.882], [0.836, 1.634, 14.869], [-0.187, 8.781, 14.86], [3.905, 5.708, 14.959], [-2.226, 7.766, 14.962], [-3.267, 4.697, 14.961], [0.831, 6.748, 14.967], [-0.19, 3.675, 14.96], [-3.251, 4.696, 17.246], [0.829, 6.741, 17.256], [-0.185, 3.678, 17.238], [3.903, 5.72, 17.261], [-2.234, 7.762, 17.246], [1.868, 4.704, 17.164], [0.824, 1.625, 17.157], [-0.19, 8.794, 17.164], [-1.214, 5.721, 17.166], [-2.235, 2.643, 17.161]]}, "structure_relaxed_in_r2scan": {"lattice_angstrom": [[5.11, 5.11, 0.0], [-5.11, 5.11, 0.0], [2.403, 0.844, 32.181]], "species": ["N", "N", "N", "N", "N", "Hf", "Hf", "Hf", "Hf", "Hf", "N", "N", "N", "N", "N", "Hf", "Hf", "Hf", "Hf", "Hf", "N", "N", "N", "N", "N", "N", "N", "B", "B", "B", "B", "B", "B", "B", "B", "N", "N", "N", "N", "N", "N", "N", "N", "B", "B", "B", "B", "B", "B", "B", "B", "N", "N", "N", "N", "N", "N", "N", "N", "B", "B", "B", "B", "B", "B", "B", "B", "N", "N", "N", "N", "N", "N", "N", "N", "B", "B", "B", "B", "B", "B", "B", "B", "N", "N", "N", "N", "N", "N", "N", "N", "B", "B", "B", "B", "B", "B", "B", "B", "N", "N", "N", "N", "N", "N", "N", "N", "B", "B", "B", "B", "B", "B", "B", "B", "N", "N", "N", "N", "N", "N", "N", "N", "B", "B", "B", "B", "B", "B", "B", "B", "N", "N", "N", "N", "N", "N", "N", "N", "B", "B", "B", "B", "B", "B", "B", "B", "N", "N", "N", "N", "N", "N", "N", "N", "B", "B", "B", "B", "B", "B", "B", "B", "N", "N", "N", "N", "N", "N", "N", "Hf", "Hf", "Hf", "Hf", "Hf", "N", "N", "N", "N", "N", "Hf", "Hf", "Hf", "Hf", "Hf", "N", "N", "N", "N", "N", "N", "N", "N", "N", "N", "Hf", "Hf", "Hf", "Hf", "Hf", "N", "N", "N", "N", "N", "Hf", "Hf", "Hf", "Hf", "Hf"], "cartesian_positions_angstrom": [[3.488, 5.888, -12.739], [2.466, 2.828, -12.71], [0.423, 6.893, -12.705], [-0.577, 3.848, -12.701], [-3.665, 4.852, -12.72], [0.426, 1.805, -12.568], [-2.637, 2.806, -12.572], [-0.602, 8.94, -12.556], [-1.619, 5.883, -12.534], [1.459, 4.873, -12.49], [-2.561, 2.894, -10.546], [0.344, 1.694, -10.533], [-1.806, 5.892, -10.514], [-0.521, 9.002, -10.526], [1.581, 4.916, -10.447], [-3.692, 4.766, -10.063], [3.516, 6.003, -9.854], [-0.565, 3.708, -9.794], [2.542, 2.84, -9.728], [0.276, 6.796, -9.664], [-0.215, 5.154, -8.438], [-1.255, 2.594, -8.206], [1.314, 2.723, -8.149], [-1.274, 7.583, -8.157], [-3.803, 5.101, -8.109], [1.267, 7.542, -8.128], [3.742, 5.098, -8.089], [-2.55, 2.559, -7.369], [0.026, 2.577, -7.329], [-0.008, 10.202, -7.296], [-2.542, 7.672, -7.292], [-0.012, 7.639, -7.27], [-2.814, 5.116, -7.088], [-0.053, 5.118, -7.09], [2.811, 5.111, -7.03], [-2.543, 3.838, -6.355], [0.004, 1.287, -6.35], [-2.555, 6.382, -6.33], [-0.001, 8.929, -6.333], [2.546, 6.39, -6.329], [-0.003, 3.839, -6.31], [2.565, 3.84, -6.299], [-0.009, 6.38, -6.282], [1.252, 1.288, -5.426], [1.259, 8.928, -5.427], [-1.282, 3.833, -5.422], [-1.25, 1.298, -5.426], [1.279, 3.837, -5.41], [-1.25, 8.933, -5.406], [-1.286, 6.383, -5.402], [1.277, 6.383, -5.409], [-3.839, 5.109, -4.522], [-1.281, 2.56, -4.517], [3.848, 5.115, -4.517], [1.276, 2.557, -4.517], [-1.279, 7.663, -4.508], [1.28, 7.661, -4.519], [1.284, 5.109, -4.502], [-1.287, 5.106, -4.508], [5.112, 5.111, -3.612], [-0.0, 2.557, -3.613], [-2.557, 2.556, -3.613], [-2.561, 5.108, -3.614], [2.553, 2.555, -3.611], [2.564, 5.111, -3.612], [-0.001, 5.109, -3.61], [0.001, 7.663, -3.61], [0.0, 1.278, -2.71], [0.0, 3.832, -2.71], [-2.555, 3.832, -2.71], [-2.555, 6.387, -2.71], [2.555, 3.832, -2.71], [2.555, 6.387, -2.71], [0.0, 6.387, -2.71], [0.0, 8.942, -2.71], [-3.832, 3.832, -1.807], [1.278, 1.278, -1.807], [3.832, 6.387, -1.807], [-1.278, 3.832, -1.807], [-1.278, 6.387, -1.807], [3.832, 3.832, -1.807], [1.278, 3.832, -1.807], [1.278, 6.387, -1.807], [-3.832, 5.11, -0.903], [1.278, 2.555, -0.903], [-1.278, 2.555, -0.903], [-1.278, 5.11, -0.903], [-1.278, 7.665, -0.903], [3.832, 5.11, -0.903], [1.278, 5.11, -0.903], [1.278, 7.665, -0.903], [-2.555, 2.555, 0.0], [-2.555, 5.11, 0.0], [5.11, 5.11, 0.0], [0.0, 2.555, 0.0], [0.0, 5.11, 0.0], [0.0, 7.665, 0.0], [2.555, 2.555, 0.0], [2.555, 5.11, 0.0], [-2.555, 3.832, 0.903], [-2.555, 6.387, 0.903], [0.0, 1.278, 0.903], [0.0, 3.832, 0.903], [0.0, 6.387, 0.903], [0.0, 8.942, 0.903], [2.555, 3.832, 0.903], [2.555, 6.387, 0.903], [3.832, 6.387, 1.807], [-1.278, 3.832, 1.807], [-3.832, 3.832, 1.807], [1.278, 1.278, 1.807], [1.278, 3.832, 1.807], [1.278, 6.387, 1.807], [-1.278, 6.387, 1.807], [3.832, 3.832, 1.807], [-1.278, 2.555, 2.71], [-1.278, 5.11, 2.71], [-3.832, 5.11, 2.71], [1.278, 2.555, 2.71], [1.278, 5.11, 2.71], [1.278, 7.665, 2.71], [-1.278, 7.665, 2.71], [3.832, 5.11, 2.71], [5.11, 5.114, 3.61], [-0.001, 2.565, 3.613], [2.556, 7.666, 3.614], [-2.556, 5.109, 3.609], [2.555, 2.555, 3.61], [2.557, 5.111, 3.613], [0.001, 5.11, 3.612], [0.001, 7.662, 3.612], [-0.001, 8.942, 4.506], [-2.561, 6.388, 4.509], [-0.006, 1.291, 4.507], [2.56, 3.834, 4.515], [-2.552, 3.829, 4.517], [0.002, 6.377, 4.514], [-0.002, 3.842, 4.523], [2.563, 6.39, 4.519], [-1.289, 6.36, 5.404], [-3.832, 3.83, 5.405], [3.836, 3.831, 5.412], [1.269, 1.287, 5.403], [1.296, 6.361, 5.422], [1.29, 3.86, 5.424], [-1.275, 1.284, 5.424], [-1.289, 3.854, 5.431], [-3.84, 5.116, 6.278], [-1.27, 7.654, 6.298], [1.277, 7.673, 6.327], [3.841, 5.114, 6.311], [-1.291, 5.115, 6.336], [1.274, 2.558, 6.328], [1.29, 5.108, 6.349], [-1.271, 2.545, 6.358], [0.001, 7.407, 7.03], [0.009, 2.814, 7.088], [0.011, 0.055, 7.09], [-2.584, 5.12, 7.268], [-2.548, 7.65, 7.291], [-0.016, 5.117, 7.295], [2.578, 5.083, 7.33], [-2.552, 2.548, 7.368], [-0.013, 6.477, 8.09], [-2.679, 3.841, 8.127], [-0.007, 3.803, 8.109], [-2.634, 6.381, 8.156], [2.723, 3.793, 8.148], [2.595, 6.364, 8.206], [0.046, 0.217, 8.438], [-3.42, 4.833, 9.664], [-2.26, 7.675, 9.724], [3.714, 5.679, 9.797], [0.9, 6.704, 9.851], [-0.333, 3.692, 10.065], [-0.184, 8.64, 10.445], [-1.21, 5.63, 10.524], [0.79, 1.806, 10.514], [1.703, 4.769, 10.533], [-2.207, 2.562, 10.546], [-0.228, 8.762, 12.489], [0.784, 1.62, 12.534], [-1.27, 5.715, 12.552], [1.814, 4.684, 12.568], [-2.294, 2.639, 12.575], [3.858, 5.685, 12.7], [-0.246, 3.668, 12.72], [-3.315, 4.69, 12.704], [-2.272, 7.753, 12.71], [0.783, 6.733, 12.738], [-1.26, 5.706, 14.919], [-2.281, 2.639, 14.916], [1.806, 4.685, 14.915], [0.784, 1.62, 14.909], [-0.238, 8.771, 14.909], [3.854, 5.701, 14.962], [-2.274, 7.753, 14.965], [-3.314, 4.685, 14.965], [0.785, 6.732, 14.967], [-0.239, 3.662, 14.962], [-3.303, 4.684, 17.265], [0.783, 6.728, 17.271], [-0.235, 3.663, 17.26], [3.854, 5.706, 17.27], [-2.28, 7.75, 17.266], [1.817, 4.687, 17.216], [0.782, 1.614, 17.213], [-0.235, 8.778, 17.217], [-1.261, 5.707, 17.219], [-2.284, 2.633, 17.214]]}}], "notes_on_the_results": {"notes": ["the search could add or remove atoms at the chemical potentials given, as if from a reservoir, and the interface energy includes what that gained; had the two crystals been their only source, with pure elements left over, the same cells would give 3.99 J/m², or less if those elements reacted in turn"]}, "run_times": ["structure search with the learned potential PET-MAD (210 atoms): 1,778 s on 16 vCPUs (AMD EPYC).", "r²SCAN relaxation in our DFT code (210 atoms): 695 s on 16 vCPUs (Intel Xeon).", "r²SCAN single point in our DFT code (210 atoms): 496 s on 16 vCPUs (AMD EPYC)."]}